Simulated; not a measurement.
{"material": "amorphous Ti₅₈Zr₂₆Ta₁₆ oxide", "family": "amorphous high-κ oxides", "design": {"base": "Ti", "second": "Ta", "second_percent": 16, "third": "Zr", "third_percent": 26, "fourth": null, "fourth_percent": 0, "nitrogen": 0}, "nominal_atomic_percent": {"O": 67.53, "Ta": 5.19, "Ti": 18.83, "Zr": 8.44}, "method": "One cell of this glass, which learned potentials quenched from the melt and DFT then relaxed. One cell's values scatter about the glass's. Springs kept the hot anions from pairing. So fast a quench leaves more disorder than a real glass has, and the composition may really crystallise or unmix. VASP then calculated the cells in r²SCAN+rVV10 at one k-point, without spin. A cell counts as relaxed if no force is over 0.15 eV/Å. A learned potential proposes how the ions follow a strain or a field, and directions in which it slides are pinned. That can leave one cell's modulus a fifth too high. The moduli are Voigt's averages, an upper bound. Neighbours are counted within 1.32 times the cation's usual distance to its three nearest anions, and their means are over the cations. The mean bond length averages each kind of bond's median. The formation energy is from the elements' crystals and molecules, whose runs had their own cutoff and k-meshes, with no correction. The electrons' responses are plain r²SCAN's. The spectrum is of independent electrons on a finer mesh, with the empty bands raised by HSE06's shift. Tauc's line is fitted where α is 30,000 to 200,000 per cm, and no gap is given where it ends well below the cells' lowest transitions. The index is at 633 nm, from ε∞ in a finite field, with that spectrum's dispersion.", "check_against_measurements": {"summary": "Against measurements on dense films and bulk glasses of oxides and oxynitrides, this method's mean error, and its root-mean-square error in a change, were: density 1% low and 5% (45 cases); Young's modulus 18% low and 21% (29 cases); index 1% high and 3% (34 cases); dielectric constant κ 3% low and 37% (76 cases); Tauc gap 13% low and 23% (31 cases, and 1 with no value). Over amorphous materials of all sorts, they were 1% high and 2% for 50 bond lengths, and 1% high and 13% for 53 coordination numbers. No formation energy or thermal conductivity was compared.", "properties": {"density": {"bar": "met", "least_change_taken_as_resolved": "12%"}, "Young's modulus": {"bar": "missed, with an error in a change of 21% (23% among films), against a bar of 11% and 64% for predicting no change", "least_change_taken_as_resolved": "26%"}, "refractive index": {"bar": "missed, with an error in a change of 4.1% among films, against a bar of 3.5% and 19% for predicting no change", "least_change_taken_as_resolved": "7%"}, "dielectric constant κ": {"bar": "missed, with an error in a change of 37% (45% among films), against a bar of 15% and 90% for predicting no change", "least_change_taken_as_resolved": "57%"}, "Tauc gap": {"bar": "missed, with an error in a change of 23%, against a bar of 9% and 39% for predicting no change", "least_change_taken_as_resolved": "26%"}, "mean bond length": {"bar": "missed, with an error in a change of 2.7% among films, against a bar of 2% and 22% for predicting no change", "least_change_taken_as_resolved": "4%"}, "mean coordination number": {"bar": "missed, with an error in a change of 13% (15% among films), against a bar of 10% and 69% for predicting no change", "least_change_taken_as_resolved": "17%"}}}, "atoms_in_the_cell": {"O": 66, "Ta": 4, "Ti": 19, "Zr": 9}, "density_g_per_cm3": 4.987, "youngs_modulus_gpa": 131.41, "mean_coordination": 5.906, "mean_bond_length_angstrom": 1.999, "formation_energy_ev_per_atom": -3.359, "static_dielectric_constant": 25.669, "refractive_index": 2.3, "tauc_gap_ev": 4.163, "bulk_modulus_gpa": 119.729, "shear_modulus_gpa": 49.887, "electronic_dielectric_constant": 5.025, "hse06_gap_between_levels_at_gamma_ev": 3.784, "failures": [], "structure_from_the_learned_potential": {"cubic_cell_side_angstrom": 10.537, "positions_angstrom": {"O": [[2.112, 4.203, 9.376], [5.404, 1.274, 9.922], [8.922, 7.389, 2.853], [8.69, 5.15, 4.778], [5.478, 7.17, 7.964], [1.524, 9.011, 4.397], [10.424, 7.271, 6.022], [1.661, 1.008, 8.745], [6.251, 3.569, 7.964], [7.676, 9.63, 6.4], [2.437, 10.455, 1.466], [7.557, 5.765, 7.807], [5.076, 8.996, 6.168], [9.67, 2.043, 8.328], [8.266, 2.835, 6.34], [3.747, 3.087, 4.626], [0.687, 6.354, 3.612], [3.137, 2.306, 0.608], [4.418, 1.613, 2.706], [8.091, 9.256, 1.042], [4.458, 9.619, 3.826], [2.094, 3.377, 2.725], [5.435, 3.448, 1.223], [5.742, 7.284, 0.884], [3.731, 5.248, 7.116], [8.764, 7.054, 0.112], [4.727, 5.144, 3.437], [6.272, 7.702, 3.324], [7.388, 1.236, 1.036], [5.709, 5.176, 5.757], [8.914, 2.422, 2.641], [8.893, 10.433, 9.52], [0.741, 9.425, 9.606], [7.26, 7.355, 5.55], [2.603, 8.797, 7.087], [3.527, 7.048, 4.927], [10.526, 10.285, 6.601], [7.041, 10.331, 3.777], [0.441, 2.518, 0.172], [1.581, 2.327, 6.335], [1.15, 1.293, 3.784], [3.127, 0.473, 5.522], [9.226, 8.221, 8.486], [3.291, 7.607, 9.724], [1.119, 6.834, 8.578], [7.393, 5.432, 2.04], [3.84, 2.703, 8.207], [3.355, 7.873, 1.663], [9.862, 9.617, 3.512], [0.54, 8.19, 1.203], [10.334, 4.696, 7.007], [10.471, 3.609, 4.441], [3.398, 4.963, 1.077], [7.178, 1.069, 8.275], [9.197, 1.112, 4.805], [9.829, 4.858, 9.498], [4.805, 5.187, 9.561], [6.982, 3.567, 3.786], [5.482, 9.954, 1.258], [4.326, 0.343, 7.749], [5.69, 1.566, 5.873], [7.831, 3.507, 10.105], [3.551, 9.969, 9.98], [10.283, 0.372, 1.111], [1.909, 4.852, 5.262], [6.388, 9.187, 9.068]], "Ta": [[10.533, 1.034, 9.691], [4.044, 3.637, 2.507], [3.271, 8.855, 5.243], [0.004, 5.537, 5.223]], "Ti": [[7.674, 7.185, 1.493], [5.593, 1.812, 7.768], [4.968, 8.566, 2.262], [4.199, 6.448, 0.305], [6.555, 9.016, 4.952], [1.664, 3.033, 4.684], [8.595, 3.09, 4.495], [0.708, 5.108, 8.577], [3.808, 5.225, 5.343], [0.308, 10.527, 4.741], [9.546, 8.723, 10.423], [2.747, 1.399, 7.419], [4.501, 1.227, 4.569], [2.244, 8.916, 0.371], [0.095, 7.92, 2.982], [4.252, 0.707, 0.677], [3.647, 3.694, 9.899], [5.528, 5.299, 7.68], [7.038, 0.137, 10.064]], "Zr": [[8.521, 0.387, 2.512], [8.432, 3.952, 8.26], [4.403, 8.905, 8.348], [7.433, 7.806, 7.595], [8.704, 0.859, 6.824], [7.432, 3.379, 1.424], [6.81, 5.72, 4.132], [1.392, 1.685, 1.741], [0.532, 8.389, 7.569]]}}, "structure_relaxed_by_dft": {"cubic_cell_side_angstrom": 10.534, "positions_angstrom": {"O": [[2.136, 4.205, 9.381], [5.38, 1.302, 9.919], [8.914, 7.342, 2.861], [8.69, 5.144, 4.775], [5.477, 7.168, 7.976], [1.521, 9.014, 4.406], [10.394, 7.265, 6.034], [1.677, 0.997, 8.735], [6.247, 3.57, 7.958], [7.662, 9.633, 6.393], [2.41, 10.482, 1.446], [7.554, 5.768, 7.809], [5.077, 8.977, 6.177], [9.668, 2.027, 8.318], [8.273, 2.833, 6.332], [3.759, 3.089, 4.637], [0.701, 6.358, 3.626], [3.136, 2.318, 0.619], [4.432, 1.623, 2.703], [8.086, 9.242, 1.07], [4.463, 9.606, 3.821], [2.101, 3.374, 2.734], [5.43, 3.467, 1.201], [5.732, 7.283, 0.875], [3.732, 5.254, 7.127], [8.749, 7.057, 0.1], [4.735, 5.145, 3.439], [6.281, 7.703, 3.303], [7.381, 1.239, 1.038], [5.709, 5.174, 5.759], [8.95, 2.43, 2.625], [8.88, 10.432, 9.537], [0.731, 9.429, 9.606], [7.249, 7.354, 5.542], [2.598, 8.815, 7.088], [3.519, 7.046, 4.937], [10.506, 10.279, 6.596], [7.035, 10.321, 3.765], [0.455, 2.51, 0.148], [1.579, 2.297, 6.333], [1.149, 1.285, 3.792], [3.155, 0.473, 5.51], [9.211, 8.243, 8.482], [3.269, 7.602, 9.731], [1.108, 6.831, 8.582], [7.37, 5.427, 2.033], [3.836, 2.701, 8.19], [3.351, 7.897, 1.674], [9.846, 9.591, 3.516], [0.534, 8.183, 1.195], [10.337, 4.676, 7.01], [10.483, 3.606, 4.448], [3.391, 4.971, 1.086], [7.181, 1.081, 8.292], [9.191, 1.109, 4.783], [9.84, 4.848, 9.497], [4.814, 5.181, 9.565], [6.989, 3.551, 3.778], [5.481, 9.972, 1.255], [4.338, 0.34, 7.748], [5.706, 1.559, 5.888], [7.832, 3.509, 10.095], [3.55, 9.961, 9.979], [10.27, 0.365, 1.113], [1.914, 4.842, 5.273], [6.381, 9.2, 9.069]], "Ta": [[0.003, 1.016, 9.67], [4.046, 3.647, 2.498], [3.271, 8.864, 5.231], [0.005, 5.536, 5.228]], "Ti": [[7.664, 7.178, 1.489], [5.588, 1.811, 7.782], [4.98, 8.568, 2.251], [4.197, 6.433, 0.296], [6.541, 9.014, 4.946], [1.679, 3.026, 4.687], [8.607, 3.086, 4.489], [0.725, 5.095, 8.577], [3.81, 5.229, 5.35], [0.297, 10.515, 4.74], [9.529, 8.731, 10.427], [2.76, 1.385, 7.408], [4.521, 1.25, 4.565], [2.243, 8.9, 0.384], [0.078, 7.903, 2.974], [4.227, 0.706, 0.676], [3.67, 3.674, 9.892], [5.543, 5.3, 7.676], [7.014, 0.154, 10.056]], "Zr": [[8.525, 0.388, 2.509], [8.439, 3.956, 8.25], [4.389, 8.893, 8.342], [7.428, 7.814, 7.591], [8.684, 0.855, 6.812], [7.435, 3.377, 1.417], [6.816, 5.724, 4.13], [1.357, 1.701, 1.746], [0.532, 8.387, 7.574]]}}, "run_times": ["melt and quench on the learned potential PET-MAD-S 1.6 (with VASP's single points, to correct its pressure), 6 runs (98 to 102 atoms): 7,179 to 8,270 s each on 4 vCPUs (AMD EPYC).", "r²SCAN+rVV10 relaxation in VASP, 6 runs (98 to 102 atoms): 443 to 8,703 s each on 16 vCPUs (AMD EPYC, Intel Xeon).", "r²SCAN response to a field in VASP, 4 runs (98 to 102 atoms): 1,104 to 3,494 s each on 16 vCPUs (AMD EPYC, Intel Xeon).", "r²SCAN+rVV10 force constants in VASP, 4 runs (98 to 102 atoms): 760 to 1,284 s each on 16 vCPUs (AMD EPYC).", "r²SCAN+rVV10 elastic constants in VASP, 6 runs (98 to 102 atoms): 1,476 to 3,054 s each on 16 vCPUs (AMD EPYC).", "HSE06 levels in VASP, 4 runs (98 to 102 atoms): 233 to 340 s each on 16 vCPUs (AMD EPYC, Intel Xeon).", "r²SCAN optical spectrum in VASP, 4 runs (98 to 102 atoms): 502 to 968 s each on 16 vCPUs (AMD EPYC, Intel Xeon)."]}